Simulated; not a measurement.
{"formula": "C11H10MoNO4Pt", "space_group": "P-1", "property": "orbital make-up of the electronic states", "method": {"name": "r²SCAN+rVV10, with Löwdin's projections of the states", "program": "our DFT code", "known_error": "In our tests on 61 crystals, our DFT code and VASP agreed within 0.05 eV on a centre and 1 point on a share nine times in ten, but another choice of orbitals often changes a share by 10 to 60% of itself, and typically moves a centre by 0.1 eV, or by 0.3 for an early metal's d and 0.7 for a metal's p."}, "notes": ["Our DFT code projects the states on free atoms' orbitals, made orthogonal by Löwdin's method, and our own script averages over energy, so counts and shares are approximate.", "A shell's centre is the mean energy of the middle 80% of its filled states, over all its element's atoms, and its marks are the means around their 10% and 90% points. Its count includes its share of the bonds, so a formally empty shell has one too.", "What a shell has below the lowest energy that is counted, as in the 2s bands of N, O and F, is left out, so its count can be short.", "Energies are from the valence-band top, and states are counted down to −12 eV. A shell may have gaps between its marks, so its centre is a mean and needn't be a level. Weight in a distant band can pull a mark far out, and the centre too.", "The shares of the highest filled and the lowest empty state are means over any states that are degenerate with them. Those within 0.3 eV can differ, since a flatter band nearby can outweigh that state.", "The rest of the states lies in shells that aren't named, such as most elements' outer s, or in no orbital, as between the atoms. Most metals' empty p shells aren't projected on, so their neighbours' counts and shares take in part of that weight.", "These states are calculated without spin–orbit coupling, which would split Pt 5d."], "caution": "The crystal's structure or ground state is in some doubt; see the notes after the results.", "structure": {"cell": {"a": 7.988, "b": 8.534, "c": 9.824, "alpha": 76.58, "beta": 68.18, "gamma": 74.18}, "sites": [["N", "2i", 0.1169, 0.0601, 0.0961], ["H", "2i", 0.0672, 0.8224, 0.186], ["H", "2i", 0.0444, 0.6071, 1.0052], ["H", "2i", 0.153, 0.9061, 0.2904], ["H", "2i", 0.2178, 0.0454, 0.7123], ["H", "2i", 0.2257, 0.2591, 0.9539], ["H", "2i", 0.3007, 0.8393, 0.1197], ["H", "2i", 0.3132, 0.1778, 0.1038], ["H", "2i", 0.3817, 0.0691, 0.9505], ["H", "2i", 0.407, 0.5548, 0.923], ["H", "2i", 0.5177, 0.8288, 0.74], ["Mo", "2i", 0.2692, 0.6879, 0.6663], ["Pt", "2i", 0.373, 0.5248, 0.4306], ["C", "2i", 0.0413, 0.7777, 0.6111], ["C", "2i", 0.0595, 0.8583, 0.8718], ["C", "2i", 0.1267, 0.6915, 0.9279], ["C", "2i", 0.1606, 0.8984, 0.1786], ["C", "2i", 0.2187, 0.9236, 0.7751], ["C", "2i", 0.2226, 0.465, 0.6713], ["C", "2i", 0.2672, 0.1469, 0.023], ["C", "2i", 0.2804, 0.4915, 0.2952], ["C", "2i", 0.3212, 0.6647, 0.8858], ["C", "2i", 0.3789, 0.8082, 0.7911], ["C", "2i", 0.397, 0.7859, 0.4604], ["O", "2i", 0.0907, 0.1661, 0.4194], ["O", "2i", 0.1693, 0.3417, 0.7132], ["O", "2i", 0.2248, 0.4672, 0.2107], ["O", "2i", 0.4636, 0.8699, 0.3524]], "relaxed_in": "r²SCAN+rVV10", "starting_structure": "a measured one from the Crystallography Open Database"}, "values": {"filled_shells": {"N 2p": {"electrons_per_atom": 3.0, "centre_eV": -4.99, "lower_mark_eV": -8.6, "upper_mark_eV": -0.5}, "H 1s": {"electrons_per_atom": 0.6, "centre_eV": -6.17, "lower_mark_eV": -9.4, "upper_mark_eV": -4.0}, "Mo 4d": {"electrons_per_atom": 5.1, "centre_eV": -2.51, "lower_mark_eV": -7.3, "upper_mark_eV": -0.3}, "Pt 5d": {"electrons_per_atom": 8.8, "centre_eV": -2.6, "lower_mark_eV": -6.8, "upper_mark_eV": -1.0}, "C 2p": {"electrons_per_atom": 2.6, "centre_eV": -5.77, "lower_mark_eV": -8.8, "upper_mark_eV": -2.3}, "O 2p": {"electrons_per_atom": 4.4, "centre_eV": -6.37, "lower_mark_eV": -9.2, "upper_mark_eV": -2.7}}, "shares_within_0.3_eV_of_the_valence_band_top_percent": {"C 2p": 28, "Mo 4d": 26, "O 2p": 13, "Pt 5d": 12, "N 2p": 9, "H 1s": 2, "the rest": 9}, "shares_within_0.3_eV_of_the_conduction_band_bottom_percent": {"C 2p": 37, "Mo 4d": 23, "Pt 5d": 17, "O 2p": 13, "N 2p": 1, "H 1s": 1, "the rest": 9}, "shares_of_the_highest_filled_state_percent": {"Mo 4d": 29, "C 2p": 25, "Pt 5d": 14, "O 2p": 13, "N 2p": 9, "H 1s": 2, "the rest": 9}, "shares_of_the_lowest_empty_state_percent": {"C 2p": 36, "Mo 4d": 24, "Pt 5d": 17, "O 2p": 12, "H 1s": 1, "N 2p": 1, "the rest": 9}}, "ground_state": {"method": "r²SCAN+rVV10", "program": "our DFT code", "energy_above_hull_meV_per_atom": 295, "magnetic_order": "none"}, "notes_on_the_results": {"notes": ["The remaining notes are on the crystal's structure and ground state.", "In our tests on crystals of molecules, so narrow a gap in r²SCAN+rVV10 was typically 25 to 40% narrower than HSE06's."]}, "run_times": {"this_property": ["Our DFT code, r²SCAN+rVV10 single point with density of states (56 atoms, 36 k-points, 336-point k-mesh for the density of states): 3.3 min on 16 vCPUs (Intel Xeon)."]}}